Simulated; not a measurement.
{"formula": "Cu2CdSnTe3S", "space_group": "Cm", "property": "Seebeck coefficient against doping and temperature", "of": {"carriers": "electrons"}, "method": {"name": "Boltzmann equation at a constant relaxation time, on HSE06's bands with spin–orbit coupling, as our own script fitted them to its levels and r²SCAN's", "program": "The DFT code and BoltzTraP2 26.3.1", "known_error": "In our tests on five undoped semimetals at 300 K, it had the wrong sign in two, and missed the measured coefficients by 8 to 79 μV/K, while it gave another, Fe₂VAl, a false gap of about 1 eV. In later tests with the DFT code on ScAs and WSi₂, whose bands overlap by over 1 eV, it had the right signs, and missed their small coefficients by up to 7 μV/K. In our tests on 16 doped crystals with gaps under 1 eV in r²SCAN, it missed 66 measured coefficients by 20 μV/K in the median, and nine in ten by under 70."}, "notes": ["BoltzTraP2 interpolated the bands from 373 k-points that symmetry leaves distinct, and misses further points near the edges by about 2 meV.", "The undoped values hang on the gap, and the coefficient above all on the assumption that electrons and holes have the same relaxation time. At 300 and 600 K they hold only for a perfect crystal, since a real one's defects can outnumber so few carriers. At 300 K the coefficient can be tens of μV/K off, since the sums count no state over 18 kT from the Fermi level.", "Each mass is that of one parabolic band with as many electrons and the same conductivity or Seebeck coefficient. Those are of the electrons alone, and count the undoped crystal's own among them.", "The values without an axis are for grains of all orientations side by side. In so low a symmetry the axes are the conductivity's principal ones, which are found anew at each doping and temperature.", "While one sign of carrier conducts, the coefficient depends on how the relaxation time changes with energy, and not on its length. The second set of values has scattering in proportion to the density of states, which in doped crystals missed measurements by more, nearly always falling short, and sometimes had the wrong sign.", "The highest power factor is sought among the dopings of 10¹⁷ to 10²¹ per cm³ that give the coefficient the carriers' own sign, and leave the Fermi level within 0.5 eV of the gap.", "Doping only moves the Fermi level in the static crystal's bands, which is crude at 10²¹ per cm³. Phonon drag and polarons are left out, and whether the crystal can be so doped or so heated isn't calculated.", "The remaining notes are on the crystal's structure and ground state.", "The ground state's two gaps alone don't show whether spin–orbit coupling has inverted the bands.", "r²SCAN+rVV10 puts Cu's and Ag's filled d levels too high, so such a compound's gap is typically 0.6 to 1.1 eV too narrow, and can close."], "caution": "Some of these results are doubtful; see the notes after them.", "values": {"net_doping_per_cm3": [1e+18, 1e+19, 1e+20, 1e+21], "seebeck_coefficient_microvolt_per_K": {"300 K": [-336, -155, -46, null], "600 K": [-430, -240, -95, null], "900 K": [-331, -299, -140, null]}, "seebeck_coefficient_with_scattering_by_density_of_states_microvolt_per_K": {"300 K": [-281, -108, -12, null], "600 K": [-367, -178, -32, null], "900 K": [-355, -226, -59, null]}, "seebeck_coefficient_by_axis_microvolt_per_K": {"best conducting": {"300 K": [-333, -153, -47, null], "600 K": [-428, -239, -95, null], "900 K": [-324, -299, -140, null]}, "second": {"300 K": [-335, -157, -47, null], "600 K": [-433, -242, -97, null], "900 K": [-305, -304, -146, null]}, "third": {"300 K": [-342, -155, -45, null], "600 K": [-429, -240, -91, null], "900 K": [-366, -294, -132, null]}}, "conductivity_over_relaxation_time_1e18_per_ohm_m_s": {"300 K": [0.13, 1.3, 10, null], "600 K": [0.12, 1.2, 9.6, null], "900 K": [0.17, 1.0, 8.6, null]}, "conductivity_over_relaxation_time_by_axis_1e18_per_ohm_m_s": {"best conducting": {"300 K": [0.15, 1.5, 12, null], "600 K": [0.14, 1.3, 11, null], "900 K": [0.2, 1.2, 10, null]}, "second": {"300 K": [0.12, 1.2, 9.5, null], "600 K": [0.11, 1.1, 9.0, null], "900 K": [0.16, 0.96, 8.2, null]}, "third": {"300 K": [0.11, 1.1, 9.2, null], "600 K": [0.11, 1.0, 8.6, null], "900 K": [0.15, 0.93, 7.6, null]}}, "undoped_seebeck_coefficient_microvolt_per_K": {"300 K": -441, "600 K": -257, "900 K": -172}, "undoped_seebeck_coefficient_with_scattering_by_density_of_states_microvolt_per_K": {"300 K": -740, "600 K": -464, "900 K": -335}, "undoped_seebeck_coefficient_by_axis_microvolt_per_K": {"best conducting": {"300 K": -274, "600 K": -207, "900 K": -146}, "second": {"300 K": -464, "600 K": -224, "900 K": -141}, "third": {"300 K": -683, "600 K": -366, "900 K": -242}}, "undoped_conductivity_over_relaxation_time_1e18_per_ohm_m_s": {"300 K": 6.3e-06, "600 K": 0.0082, "900 K": 0.12}, "undoped_conductivity_over_relaxation_time_by_axis_1e18_per_ohm_m_s": {"best conducting": {"300 K": 7.9e-06, "600 K": 0.0099, "900 K": 0.14}, "second": {"300 K": 6e-06, "600 K": 0.0079, "900 K": 0.11}, "third": {"300 K": 4.9e-06, "600 K": 0.0068, "900 K": 0.1}}, "undoped_carriers_of_each_sign_per_cm3": {"300 K": 34000000000000.0, "600 K": 4.9e+16, "900 K": 8.1e+17}, "fermi_level_above_the_conduction_band_bottom_eV": {"300 K": [-0.03, 0.05, 0.23, null], "600 K": [-0.13, 0.0, 0.21, null], "900 K": [-0.22, -0.06, 0.18, null]}, "conductivity_mass_in_electron_masses": {"300 K": [0.22, 0.22, 0.28, null], "600 K": [0.24, 0.24, 0.29, null], "900 K": [0.27, 0.28, 0.33, null]}, "seebeck_mass_in_electron_masses": {"300 K": [0.29, 0.3, 0.34, null], "600 K": [0.31, 0.31, 0.36, null], "900 K": [0.34, 0.35, 0.4, null]}, "highest_power_factor_over_relaxation_time_1e10_W_per_m_K2_s": {"300 K": 3.1, "600 K": 8.7, "900 K": 17}, "doping_at_that_power_factor_per_cm3": {"300 K": 1e+19, "600 K": 5e+19, "900 K": 2e+20}, "seebeck_coefficient_at_that_power_factor_microvolt_per_K": {"300 K": -130, "600 K": -126, "900 K": -105}, "gap_of_these_bands_eV": 0.62}, "structure": {"cell": {"a": 8.544, "b": 8.569, "c": 7.3, "beta": 125.2}, "sites": [["Cu", "4b", 0, 0.2241, 0], ["Cd", "2a", 0.4687, 0, 0.4588], ["Sn", "2a", 0.0053, 0, 0.4693], ["Te", "2a", 0.6062, 0, 0.1873], ["Te", "4b", 0.1336, 0.25, 0.763], ["S", "2a", 0.101, 0, 0.2046]], "relaxed_in": "r²SCAN+rVV10", "starting_structure": "a calculated one from the Open Quantum Materials Database"}, "ground_state": {"method": "r²SCAN+rVV10", "program": "dft", "energy_above_hull_meV_per_atom": 32, "magnetic_order": "none"}, "notes_on_the_results": {"notes": ["The bands are r²SCAN's, corrected by a fit to HSE06's own levels at 50 k-points. Near the edges the fit misses a point that is left out of it by about 11 meV, on average.", "The bands have a gap of 0.62 eV, against a gap of 0.11 eV in r²SCAN with spin–orbit coupling. HSE06 was made self-consistent on a thin k-mesh, which can widen a narrow gap by about 0.05 eV.", "Within 0.3 eV of their bottom, the conduction bands have minima at the zone-boundary point k = (1, 0, −0.5) (one valley) and at Γ (one valley, 0.01 eV higher). Here k is in the reciprocal axes of the conventional cell. Valleys with a barrier of under 15 meV between them count as one.", "The undoped crystal's own electrons and holes change the coefficient by 10 μV/K or more up to 10¹⁸ per cm³ at 900 K, and the second set's often at heavier doping and lower temperature too. Those values hang on the gap, and on giving electrons and holes the same relaxation time.", "A null Seebeck coefficient at one doping is where the Fermi level would lie over 0.5 eV beyond the gap, which wasn't calculated."]}, "run_times": {"this_property": ["r²SCAN single point, 2 runs (8 atoms): 8 s (45 k-points) and 16 s (180 k-points) on 4 vCPUs (AMD EPYC).", "r²SCAN single point with band energies (8 atoms, 5×5×5 k-mesh, bands at 172 k-points): 20 s on 16 vCPUs (AMD EPYC).", "r²SCAN single point with band energies, 2 runs (8 atoms, 5×5×5 k-mesh): 13 s (bands at 10 k-points) and 15 s (bands at 15 k-points) on 4 vCPUs (AMD EPYC).", "r²SCAN+SOC single point with band energies, 10 runs (8 atoms, 100 k-points): from 24 s (bands at 7 k-points) to 65 s (bands at 94 k-points) on 16 vCPUs (AMD EPYC), summing to 6.7 min.", "Gaussian-process model of a hybrid's correction to the bands, 4 runs: 2 to 4 s each on 4 vCPUs (Intel Xeon), summing to 11 s.", "HSE06+SOC single point with band energies, 3 runs (8 atoms, 16 k-points, light settings): from 4.0 min (bands at 12 k-points) to 5.8 min (bands at 18 k-points) on 16 vCPUs (AMD EPYC), summing to 15 min.", "BoltzTraP2, band interpolation and Boltzmann transport (8 atoms, 8 bands, 373 irreducible k-points): 22 s on 4 vCPUs (Intel Xeon).", "BoltzTraP2, band interpolation and search for valleys (8 atoms, 8 bands, 373 irreducible k-points): 17 s on 4 vCPUs (Intel Xeon).", "Together these used 6.1 vCPU-hours."]}}